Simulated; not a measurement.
{"formula": "AlP3O9", "space_group": "P2_1/c", "property": "lattice thermal conductivity", "of": {"temperature_K": 300}, "method": {"name": "the phonons' Boltzmann equation with three-phonon, four-phonon and isotope scattering, and wave-like tunnelling between branches, on forces from r²SCAN", "program": "The DFT code, phono3py 4.13 and FourPhonon 1.3, with our own scripts for the force constants", "known_error": "In our test of r²SCAN near 300 K on 44 crystals that are bonded in three dimensions, it lay typically 13% above single crystals' measured values and 50% above polycrystals', and one in ten was off by a factor of 2."}, "notes": ["The conductivity is a mean over directions, for the perfect lattice as it is at 0 K, whether or not that survives to this temperature.", "The force constants were fitted to the forces in 70 randomly displaced supercells, with Born charges found by perturbation theory with r²SCAN.", "The strongest bonds set the cubic forces' share, which says little of a loosely held atom.", "The carriers' medians are weighted by the heat that each mode carries, and that of the free path needn't be the product of the other two. These medians follow whichever modes still carry the heat, so more scattering can raise them.", "Branches are counted from the lowest at each wavevector.", "The phonons' mesh has 75 wavevectors, and a listed mode's share of the heat is that of all its equivalent wavevectors together. The modes nearest Γ also stand for the longer waves that the mesh misses, so their shares, and those of the lowest frequencies, depend on the mesh. The four-phonon rates are sampled at random, so the lifetime and share of a mode that is scattered mostly that way can be far off.", "Tunnelling between branches is in the conductivity, and is left out of the shares of the heat and of the medians.", "An element's sites are numbered in the order in which the structure lists them.", "Wavevectors q are in the reciprocal axes of the conventional cell.", "The remaining notes are on the crystal's structure and ground state.", "The gap in r²SCAN is typically 20 to 30% too narrow, by our tests."], "values": {"conductivity_W_per_m_K": 3.3, "conductivity_by_axis_W_per_m_K": {"a": 3.0, "b": 2.9, "c": 3.9}, "isotopically_pure_conductivity_W_per_m_K": 3.3, "conductivity_in_100_nm_grains_W_per_m_K": 2.5, "conductivity_by_axis_within_one_100_nm_grain_W_per_m_K": {"a": 2.6, "b": 1.9, "c": 2.9}, "frequency_below_which_heat_is_carried_in_100_nm_grains_cm-1": {"50%": 100, "90%": 348}, "percent_of_heat_by_the_lowest_three_branches_in_100_nm_grains": 29, "lattice_thermal_diffusivity_mm2_per_s": 1.9, "isochoric_heat_capacity_MJ_per_m3_K": 1.75, "heat_carriers": {"median_free_path_nm": 16, "median_speed_km_per_s": 3.2, "median_lifetime_ps": 5.8, "percent_of_heat_capacity_that_carries_half_the_heat": 0.77}, "frequency_below_which_heat_is_carried_cm-1": {"50%": 69, "90%": 277}, "percent_of_heat_by_frequency_cm-1": {"0 to 50": 35, "50 to 100": 29, "100 to 150": 14, "150 to 200": 6, "200 to 250": 5, "250 to 300": 3, "300 to 350": 2, "350 to 400": 2, "400 to 450": 1, "over 450": 4}, "percent_of_heat_by_branch": {"1": 13, "2": 23, "3": 8, "4": 9, "5": 6, "6": 2, "7 to 156": 40}, "modes_that_carry_the_most_heat": [{"branch": 2, "at": "q = (0, 0, 1/5)", "equivalent_wavevectors": 2, "frequency_cm-1": 42, "speed_km_per_s": 4.5, "lifetime_ps": 44, "percent_of_heat": 8.2}, {"branch": 2, "at": "q = (0, 1/3, 0)", "equivalent_wavevectors": 2, "frequency_cm-1": 37, "speed_km_per_s": 4.8, "lifetime_ps": 38, "percent_of_heat": 7.3}, {"branch": 4, "at": "q = (0, 0, 1/5)", "equivalent_wavevectors": 2, "frequency_cm-1": 60, "speed_km_per_s": 5.9, "lifetime_ps": 17, "percent_of_heat": 5.5}, {"branch": 1, "at": "q = (0, 1/3, 0)", "equivalent_wavevectors": 2, "frequency_cm-1": 28, "speed_km_per_s": 3.7, "lifetime_ps": 40, "percent_of_heat": 4.5}, {"branch": 2, "at": "q = (1/5, 0, 0)", "equivalent_wavevectors": 2, "frequency_cm-1": 46, "speed_km_per_s": 3.9, "lifetime_ps": 23, "percent_of_heat": 4.3}, {"branch": 3, "at": "q = (0, 1/3, 0)", "equivalent_wavevectors": 2, "frequency_cm-1": 47, "speed_km_per_s": 5.0, "lifetime_ps": 21, "percent_of_heat": 4.2}, {"branch": 1, "at": "q = (1/5, 1/3, −1/5)", "equivalent_wavevectors": 4, "frequency_cm-1": 57, "speed_km_per_s": 3.3, "lifetime_ps": 12, "percent_of_heat": 2.5}, {"branch": 5, "at": "q = (0, 1/3, 1/5)", "equivalent_wavevectors": 4, "frequency_cm-1": 77, "speed_km_per_s": 4.3, "lifetime_ps": 7.2, "percent_of_heat": 2.1}], "heat_capacity_weighted_anharmonic_linewidth_percent_of_frequency": 1.9, "cubic_forces_at_classical_thermal_displacements_percent_of_harmonic": 12, "four_phonon_percent_of_heat_carrying_phonons_scattering": 22, "tunnelling_percent_of_conductivity": 16}, "structure": {"cell": {"a": 6.108, "b": 15.115, "c": 8.218, "beta": 105.13}, "sites": [["Al", "4e", 0.1149, 0.1381, 0.3768], ["P", "4e", 0.1451, 0.0443, 0.718], ["P", "4e", 0.2013, 0.1627, 0.017], ["P", "4e", 0.4154, 0.6128, 0.2096], ["O", "4e", 0.0548, 0.0151, 0.3395], ["O", "4e", 0.0655, 0.1542, 0.142], ["O", "4e", 0.1497, 0.0764, 0.9024], ["O", "4e", 0.1652, 0.1216, 0.6111], ["O", "4e", 0.1746, 0.2416, 0.9076], ["O", "4e", 0.1945, 0.6581, 0.1447], ["O", "4e", 0.3743, 0.5121, 0.2536], ["O", "4e", 0.4226, 0.1148, 0.3972], ["O", "4e", 0.4656, 0.1523, 0.1084]], "relaxed_in": "r²SCAN", "starting_structure": "a measured one from the Crystallography Open Database"}, "ground_state": {"method": "r²SCAN", "program": "dft", "energy_above_hull_meV_per_atom": 0, "magnetic_order": "none"}, "notes_on_the_results": {"notes": ["The conductivity would be 43% higher without four-phonon scattering, and 1% lower in the relaxation-time approximation.", "Our own correction for the longest sound waves, which phono3py's mesh samples poorly, gives 14% of the conductivity.", "The grains' walls are taken to scatter every phonon. The conductivity in grains includes 0.52 W/(m K) of tunnelling, which was calculated again with the walls' scattering added to the modes' widths. The values by axis within one grain include tunnelling.", "Tunnelling isn't calculated again for the mean values without four-phonon scattering and with one isotope of each element, but is held at 0.51 W/(m K).", "By the fitted force constants, the lowest optical mode at Γ is 64 cm⁻¹, with 67% of its kinetic energy on O (17% on O3 and 11% on O7) and 25% on P (10% on P1); and the lowest mode of the waves that double the cell, at q = (1/2, 0, 1/2), is 40 cm⁻¹, with 71% of its kinetic energy on O (18% on O3 and 13% on O9) and 28% on P (13% on P3). A mode can be low because its atoms are heavy, so these shares needn't show which atom is held most loosely.", "A separate calculation of its harmonic spectrum, by frozen waves, found no imaginary mode at its own wavevectors."]}, "run_times": {"this_property": ["Drawing of randomly displaced supercells: 7 s on 4 vCPUs (AMD EPYC).", "r²SCAN single point, 74 runs: from 13 s (156 atoms, 2 k-points) to 40 s (260 atoms, 2 k-points) on 16 vCPUs (AMD EPYC), summing to 32 min.", "r²SCAN DFPT permittivity and Born charges with their ground state (52 atoms, 12 k-points, further k-points of its own for the field's response): 44 s on 16 vCPUs (AMD EPYC).", "phono3py and FourPhonon, phonon Boltzmann transport with three-phonon scattering and randomly sampled four-phonon processes, after a fit of force constants to given forces (52 atoms, 75 three-phonon q-points): 19 min on 16 vCPUs (AMD EPYC).", "Together these used 14 vCPU-hours."]}}